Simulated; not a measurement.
{"material": "amorphous Ge₁₆Te₆₃Se₂₁", "nominal_atomic_percent": {"Ge": 16.0, "Se": 21.0, "Te": 63.0}, "how_its_cells_were_made": "A learned potential (a NEP) cooled 6 melts of about 100 atoms (starting temperature 1200 K) at 0.7 K/ps, under 0.3 GPa, and another, PET-MAD, annealed them. VASP, in r²SCAN+rVV10 without spin, then relaxed each glass's atoms and volume at 0 K. The melts were cooled under a load, which was chosen to bring six trial glasses near their measured densities. So fast a quench leaves more disorder than a real glass has, and the composition may really crystallise or unmix.", "cells": 6, "density": {"method": "The volume that VASP's r²SCAN+rVV10 gave after the learned potential's quench.", "known_error": "It was about 4% under the measured density in 32 chalcogenide glasses and films.", "g_per_cm3": 5.21}, "thermal_conductivity": {"method": "Calculated by the harmonic theory of Allen and Feldman, in r²SCAN+rVV10 without spin, by our plane-wave PAW DFT code. That relaxed each cell's atoms again at its volume, to 0.003 eV/Å, and found its force constants by perturbation theory, at 300 eV and Γ. They were interpolated to 4×4×4 wavevectors, with the long-ranged forces of the Born charges. Those forces are left out in cells 1 and 6, where the filled and empty levels at that k-point, which may be a defect's, lie within 0.5 eV, and the levels there are smeared by 0.05 eV. A mode's diffusivity sums its couplings to the others by the heat flux, and we gave that sum's delta function a Gaussian's standard deviation of 0.28 to 0.29 meV, which is four spacings of the lower half of the modes. The modes have Bose–Einstein statistics, and the structure is frozen at every temperature. Anharmonicity, the long free paths of sound waves, any electrons' heat and a film's interfaces are left out.", "known_error": "It usually reads low, and it failed its check on changes. For about 35 chalcogenide glasses and films at room temperature, it gave a median of about 0.75 of the measured value, and 0.6 to 1.15 for eight in ten. Most bulk selenides read about 0.7, as did Ge₂Sb₂Te₅, the best-measured film, while one laboratory's films and two Te-rich glasses mostly read high. It followed the changes among bulk Ge–Ga–Se glasses, but among like tellurides it did worse than assuming none. Other temperatures are unchecked, and many such glasses soften or crystallise below 600 K.", "numerical_tests": "In tests on about ten chalcogenide cells, another k-point moved the value at 300 K by up to 4%, and the recommended 500 eV by about 1% at most. Leaving out the Born charges' forces lowered it by 2 to 6%. VASP's force constants, with our own sum, gave 7% more in one cell. Twice the atoms moved GeSe₂'s by −1 ± 3%.", "cautions": ["Some of these results are doubtful; see the notes after them."], "at_300_k_w_per_m_k": 0.123, "its_standard_error_over_the_cells": 0.002, "by_cell_at_300_k_w_per_m_k": {"1": 0.131, "2": 0.126, "3": 0.12, "4": 0.127, "5": 0.117, "6": 0.119}, "thermal_diffusivity_at_300_k_mm2_per_s": 0.107, "by_temperature_w_per_m_k": {"100 K": 0.117, "150 K": 0.121, "200 K": 0.122, "250 K": 0.123, "300 K": 0.123, "400 K": 0.124, "500 K": 0.124, "600 K": 0.124}, "notes_on_the_results": {"cautions": ["In cells 1, 2 and 4, some interpolated modes away from Γ are imaginary, and are left out."]}}, "minimum_thermal_conductivity": {"method": "Cahill and Pohl's formula, for comparison, with the speeds of sound from Voigt's averages of VASP's r²SCAN+rVV10 elastic constants. For those a learned potential proposed how the ions follow a strain.", "known_error": "It reads high. For about 35 chalcogenides, the value at 300 K was a median 1.3 times the measured one, and 1.1 to 2.1 for eight in ten. Such cells' Young's moduli average about 14% under the measured ones, so the speeds are probably a little low.", "longitudinal_and_transverse_speeds_km_per_s": [2.1, 1.12], "at_300_k_w_per_m_k": 0.23, "at_high_temperature_w_per_m_k": 0.23}, "thermodynamics": {"method": "Our harmonic sums over the same r²SCAN+rVV10 modes of our DFT code, at constant volume.", "known_error": "They weren't checked against measurements. They leave out anharmonicity, expansion, the glass transition and the configurational entropy.", "heat_capacity_j_per_g_k": {"100 K": 0.18, "150 K": 0.203, "200 K": 0.214, "250 K": 0.219, "300 K": 0.222, "400 K": 0.225, "500 K": 0.227, "600 K": 0.228}, "vibrational_entropy_at_300_k_j_per_k_and_mole_of_atoms": 47.5, "zero_point_energy_mev_per_atom": 20.7}, "vibrations": {"method": "Our sums over the same harmonic r²SCAN+rVV10 modes and Allen–Feldman diffusivities of our DFT code, with the cells pooled. A participation ratio is 1 where all atoms share a mode's energy equally.", "known_error": "They weren't checked against measurements. In four cells of various glasses, VASP's wavenumbers agreed within about 5 cm⁻¹ (root mean square). So small a cell describes the lowest band poorly, and overstates a localised mode's participation ratio.", "columns": ["per cent of the modes", "their mean diffusivity in mm²/s", "per cent of the conductivity at 300 K", "their mean participation ratio at Γ", "per cent of the infrared intensity at Γ, by the Born charges of cells 2, 3, 4 and 5"], "by_wavenumber_per_cm": {"0 to 20": [4.1, 0.418, 16.5, 0.38, 1.4], "20 to 40": [12.2, 0.245, 28.9, 0.46, 4.5], "40 to 60": [14.9, 0.17, 24.4, 0.44, 7.0], "60 to 80": [14.9, 0.116, 16.6, 0.42, 7.7], "80 to 100": [10.5, 0.068, 6.8, 0.32, 8.4], "100 to 120": [5.6, 0.034, 1.8, 0.17, 8.0], "120 to 140": [4.7, 0.025, 1.1, 0.12, 8.2], "140 to 160": [7.6, 0.024, 1.7, 0.15, 7.7], "160 to 180": [6.9, 0.015, 0.9, 0.11, 4.2], "180 to 200": [2.9, 0.005, 0.1, 0.05, 4.4], "200 to 220": [3.1, 0.006, 0.2, 0.05, 6.0], "220 to 240": [4.0, 0.009, 0.3, 0.06, 11.3], "240 to 260": [3.3, 0.009, 0.3, 0.07, 9.0], "260 to 280": [2.7, 0.01, 0.2, 0.08, 7.3], "280 to 300": [2.2, 0.004, 0.1, 0.06, 3.8], "300 to 320": [0.6, 0.002, 0.0, 0.05, 1.2]}}, "dielectric_response": {"method": "Perturbation theory in r²SCAN+rVV10 by our DFT code, on one shifted k-point, with the ions' part from the harmonic modes at Γ. One soft mode can dominate that part in a cell, so these are medians over cells 2, 3, 4 and 5.", "known_error": "These weren't checked against measurements, and defect levels in a quenched cell's gap can inflate them. In 99 chalcogenide cells the electronic constant was a median 6% above that of a method in VASP, and the static one 9%. In cells 2, 3, 4 and 5, the program warned that the k-points may be too few for this response.", "electronic_dielectric_constant": 13.9, "static_dielectric_constant": 28.6, "mean_born_charges_e": {"Ge": 2.34, "Se": -1.5, "Te": -0.09}}, "run_times": ["r²SCAN+rVV10 relaxation, perturbation theory and Allen–Feldman sums in our DFT code, 2 runs (100 atoms): 3,120 to 3,466 s each on 16 vCPUs (AMD EPYC).", "r²SCAN+rVV10 relaxation, perturbation theory with a field and Allen–Feldman sums in our DFT code, 4 runs (100 atoms): 2,772 to 3,629 s each on 16 vCPUs (AMD EPYC)."]}